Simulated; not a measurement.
{"formula": "Er3CuSnS7", "space_group": "P6_3", "property": "point defect", "of": {"defect": "Cu vacancy"}, "method": {"name": "r²SCAN supercell at one k-point, searched from several starting structures in PBEsol, corrected for its size, and set against HSE06's band edges", "program": "VASP 6.6.1, with our DFT code for the band edges and the permittivity, and pydefect 0.10.1 for the correction"}, "notes": ["Charges from +1 to −1 were calculated, in a supercell of 48 atoms whose images lie 9.6 Å apart. There, at one mean-value k-point, away from Γ, VASP relaxed ten defect structures with PBEsol, and then, with r²SCAN, the best at each charge that the defect held. A relaxation stops, often at its first step in the second functional, once it is predicted to gain under 4 meV more in the first or 8 meV in the second, and that gain is counted. One that runs out of steps may have up to 50 meV left. The size correction (after Kumagai and Oba) uses a static permittivity of 14.8 to 16.1 by axis.", "The remaining notes are on the crystal's structure and ground state.", "Er is calculated as trivalent, with its 4f electrons held in the core, so their moment and levels are left out. Its PAW file is pslibrary's, regenerated with an added f projector that was set by agreement with VASP.", "r²SCAN puts Cu's and Ag's filled d levels too high, so such a compound's gap is typically 0.6 to 1.1 eV too narrow, and can close.", "The ground state's values with spin–orbit coupling are our DFT code's without it, plus the changes that VASP finds in r²SCAN, since our DFT code can't add it with our PAW files that hold 4f electrons in the core."], "caution": "Some of these results are doubtful; see the notes after them.", "structure": {"cell": {"a": 9.634, "c": 6.234}, "sites": [["Er", "6c", 0.1553, 0.3604, 0], ["Cu", "2a", 0, 0, 0.1217], ["Sn", "2b", "1/3", "2/3", 0.4358], ["S", "2b", "1/3", "2/3", 0.8182], ["S", "6c", 0.0817, 0.5592, 0.2521], ["S", "6c", 0.1191, 0.2628, 0.5859]], "relaxed_in": "r²SCAN", "starting_structure": "a calculated one from the Materials Project"}, "values": {"host_band_gap_eV": 2.48, "stable_charges": [1, -1], "transition_levels": [{"charges": "+1/-1", "above_valence_band_eV": 0.41, "below_conduction_band_eV": 2.08}], "formation_energy_with_fermi_level_at_valence_band_top_eV": {"+1": 0.84, "-1": 1.65}, "formation_energy_with_fermi_level_in_mid_gap_eV": 0.41, "growth_for_these_energies": {"favours_the_defect": "most", "chemical_potentials_from_elements_at_0_K_eV": {"Cu": -0.34}, "in_equilibrium_with": ["the phases into which the crystal would decompose, in its place", "solid SnS₂ from the Materials Project", "solid Sn₂S₃ from the Materials Project", "solid Cu₃SnS₄ from Alexandria"]}}, "ground_state": {"method": "r²SCAN", "program": "our DFT code", "energy_above_hull_meV_per_atom": 31, "magnetic_order_without_4f_moments": "none"}, "notes_on_the_results": {"notes": ["Aligned by the mean electrostatic potential, HSE06's valence-band top lies 0.52 eV below r²SCAN's, and its conduction-band bottom 0.17 eV above r²SCAN's, whose gap is 1.80 eV with the supercell's settings. These values leave out spin–orbit coupling, which narrows the ground state's gap by 0.02 eV. The 4f electrons of Er are held in the core, so any band edge, level or trapping that they would bring is left out. Unless it is said below, a deep level stays put while those edges move, so its depth changes by that edge's shift.", "The level (+1/−1) takes more than one electron at once (negative U), and there the charge 0 lies 0.22 eV higher with its hole self-trapped (and its self-interaction taken out).", "At a charge of −1, its 3 nearest S (at first 2.21 Å away) move about 0.05 Å inwards. At a charge of +1, its 3 nearest S (at first 2.21 Å away) move by up to 0.3 Å outwards and 0.9 Å inwards, and two S have formed a bond of 2.11 Å.", "These energies put the crystal 31 meV per atom above its competing phases of other formulas, so it is taken as level with them, which narrows the chemical potentials' range or fixes them.", "The following capture's numbers are only for information, and aren't settled, since one of its two states is never stable. At a charge of 0 the defect can capture an electron from the conduction-band bottom, which frees 2.30 eV. The atoms then move, by 4.0 amu^½ Å in mass-weighted distance, and give 0.49 eV to phonons, so the emission peaks at 1.81 eV. Of that relaxation, 0.16 eV is the correction for the cell's size, mostly for the ions' polarisation beyond it. The motion and its forces are only those within the cell. By the forces that set off that motion, the phonons' mean energy is 21 meV, and so the Huang–Rhys factor is 23. That makes the band 0.24 eV wide at half its height in the cold, and 0.39 eV at 300 K. The two states' parabolas cross 1.7 eV up, which is the classical barrier to capture without light. Any error in HSE06's gap passes into these energies. This capture is at the level (0/−1), 0.19 eV above the valence-band top and 2.30 eV below the conduction-band bottom. That isn't among the levels above, since the state at a charge of 0 misses being stable by 0.22 eV where it comes nearest. In that state the hole traps itself. It is shared by two S, which close from 3.76 to 3.43 Å and hold 45% and 18% of its orbital.", "With the Fermi level at the valence-band top, the formation energy is 1.47 eV at a charge of 0. By these runs that charge is never stable.", "With the Fermi level less than 0.83 eV below the conduction-band bottom its energy is below zero, so it would form until it had pushed the Fermi level back.", "HSE06 often makes so wide a gap too narrow, by a few tenths of an eV or, in the widest, by over 2 eV, so levels may lie further from one edge or both than is given, and one just inside the true gap may be missed. The edges' error also passes into the formation energies of charged states, and of those with a shallow or localised carrier."], "on_the_method": {"known_error": "This sort of defect wasn't checked systematically, but donors' levels deeper than 0.1 eV were 0.4 eV from measured ones on average, and anion vacancies' 0.6 eV; formation energies were 0.5 eV off for Schottky and Frenkel pairs, nearly all in halides, and a like calculation of neutral oxygen vacancies was 0.8 eV off."}}, "run_times": {"this_property": ["Our DFT code, r²SCAN single point (24 atoms, 36 k-points): 29 s on 4 vCPUs (Intel Xeon).", "Our DFT code, HSE06 single point with band energies (24 atoms, 36 k-points, bands at 2 k-points): 4.6 min on 16 vCPUs (AMD EPYC).", "Our DFT code, r²SCAN single point with band energies (24 atoms, 45 k-points, bands at 4 k-points): 57 s on 4 vCPUs (Intel Xeon).", "Our DFT code, r²SCAN DFPT Γ-point phonons, permittivity and Born charges with their ground state (24 atoms, 45 k-points, 288-point k-mesh for the field's response in a reduced basis): 19 min on 16 vCPUs (AMD EPYC).", "pydefect, finite-size charge corrections, 16 runs: 2 to 3 s each on 4 vCPUs (AMD EPYC), summing to 37 s.", "Its runs, timed or not, include those on the perfect crystal, and any on an element, but not those behind its hull of competing phases."]}}